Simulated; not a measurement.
{"formula": "Ag3NbF8", "space_group": "C222", "property": "orbital make-up of the electronic states", "method": {"name": "r²SCAN+rVV10, with Löwdin's projections of the states", "program": "our DFT code", "known_error": "In our tests on 61 crystals, our DFT code and VASP agreed within 0.05 eV on a centre and 1 point on a share nine times in ten, but another choice of orbitals often changes a share by 10 to 60% of itself, and typically moves a centre by 0.1 eV, or by 0.3 for an early metal's d and 0.7 for a metal's p."}, "notes": ["Our DFT code projects the states on free atoms' orbitals, made orthogonal by Löwdin's method, and our own script averages over energy, so counts and shares are approximate.", "A shell's centre is the mean energy of the middle 80% of its filled states, over all its element's atoms, and its marks are the means around their 10% and 90% points. Its count includes its share of the bonds, so a formally empty shell has one too.", "What a shell has below the lowest energy that is counted, as in the 2s bands of N, O and F, is left out, so its count can be short.", "Energies are from the valence-band top, and states are counted down to −12 eV. A shell may have gaps between its marks, so its centre is a mean and needn't be a level. Weight in a distant band can pull a mark far out, and the centre too.", "The shares of the highest filled and the lowest empty state are means over any states that are degenerate with them. Those within 0.3 eV can differ, since a flatter band nearby can outweigh that state.", "The rest of the states lies in shells that aren't named, such as most elements' outer s, or in no orbital, as between the atoms. Most metals' empty p shells aren't projected on, so their neighbours' counts and shares take in part of that weight.", "The remaining notes are on the crystal's structure and ground state.", "r²SCAN+rVV10 puts Cu's and Ag's filled d levels too high, so such a compound's gap is typically 1 to 2 eV too narrow, and can close."], "caution": "The crystal's structure or ground state is in some doubt; see the notes after the results.", "structure": {"cell": {"a": 5.571, "b": 10.336, "c": 7.751}, "sites": [["Ag", "2a", 0, 0, 0], ["Ag", "4k", 0.25, 0.25, 0.7786], ["Nb", "2d", 0, 0, 0.5], ["F", "4g", 0, 0.2019, 0], ["F", "4h", 0, 0.1861, 0.5], ["F", "8l", 0.2392, 0.0131, 0.6741]], "relaxed_in": "r²SCAN+rVV10", "starting_structure": "a calculated one from the Alexandria database"}, "values": {"filled_shells": {"Ag 4d": {"electrons_per_atom": 9.9, "centre_eV": -1.52, "lower_mark_eV": -3.1, "upper_mark_eV": -0.7}, "Nb 4d": {"electrons_per_atom": 2.2, "centre_eV": -7.1, "lower_mark_eV": -7.6, "upper_mark_eV": -6.3}, "F 2p": {"electrons_per_atom": 5.6, "centre_eV": -5.18, "lower_mark_eV": -7.1, "upper_mark_eV": -3.0}}, "shares_within_0.3_eV_of_the_valence_band_top_percent": {"Ag 4d": 67, "F 2p": 26, "the rest": 7}, "shares_within_0.3_eV_of_the_conduction_band_bottom_percent": {"Nb 4d": 69, "F 2p": 23, "Ag 4d": 1, "the rest": 8}, "shares_of_the_highest_filled_state_percent": {"Ag 4d": 67, "F 2p": 32, "Nb 4d": 1, "the rest": 1}, "shares_of_the_lowest_empty_state_percent": {"Nb 4d": 67, "F 2p": 18, "the rest": 15}}, "ground_state": {"method": "r²SCAN+rVV10", "program": "our DFT code", "energy_above_hull_meV_per_atom": 144, "magnetic_order": "none"}, "notes_on_the_results": {"notes": ["The remaining notes are on the crystal's structure and ground state.", "Started from a learned potential's guess instead, DFT relaxes the crystal into another form, with space group C222 and 16.50 Å³ per atom, which is 9 meV per atom lower, and which the energy above the hull doesn't count."]}, "run_times": {"this_property": ["Our DFT code, r²SCAN+rVV10 single point with density of states (12 atoms, 100 k-points, 1,008-point k-mesh for the density of states): 33 s on 16 vCPUs (AMD EPYC)."]}}